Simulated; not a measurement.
{"formula": "LiBiW2O8", "space_group": "P2/c", "property": "orbital make-up of the electronic states", "method": {"name": "r²SCAN, with Löwdin's projections of the states", "program": "our DFT code", "known_error": "In our tests on 61 crystals, our DFT code and VASP agreed within 0.05 eV on a centre and 1 point on a share nine times in ten, but another choice of orbitals often changes a share by 10 to 60% of itself, and typically moves a centre by 0.1 eV, or by 0.3 for an early metal's d and 0.7 for a metal's p."}, "notes": ["Our DFT code projects the states on free atoms' orbitals, made orthogonal by Löwdin's method, and our own script averages over energy, so counts and shares are approximate.", "A shell's centre is the mean energy of the middle 80% of its filled states, over all its element's atoms, and its marks are the means around their 10% and 90% points. Its count includes its share of the bonds, so a formally empty shell has one too.", "What a shell has below the lowest energy that is counted, as in the 2s bands of N, O and F, is left out, so its count can be short.", "Energies are from the valence-band top, and states are counted down to −12 eV, or −17 for Bi 6s. A shell may have gaps between its marks, so its centre is a mean and needn't be a level. Weight in a distant band can pull a mark far out, and the centre too.", "The shares of the highest filled and the lowest empty state are means over any states that are degenerate with them. Those within 0.3 eV can differ, since a flatter band nearby can outweigh that state.", "The rest of the states lies in shells that aren't named, such as most elements' outer s, or in no orbital, as between the atoms. Most metals' empty p shells aren't projected on, so their neighbours' counts and shares take in part of that weight.", "These states are calculated without spin–orbit coupling, which would split Bi 6p and W 5d.", "The remaining notes are on the crystal's structure and ground state.", "With spin–orbit coupling a gap in r²SCAN is usually too narrow, so it needn't be nearer the real one than the gap without."], "structure": {"cell": {"a": 4.976, "b": 6.103, "c": 11.054, "beta": 114.48}, "sites": [["Li", "2e", 0, 0.2657, 0.25], ["Bi", "2f", 0.5, 0.8264, 0.25], ["W", "4g", 0.2681, 0.3274, 0.0189], ["O", "4g", 0.1518, 0.3975, 0.5955], ["O", "4g", 0.2225, 0.1487, 0.1364], ["O", "4g", 0.2754, 0.1403, 0.8956], ["O", "4g", 0.3455, 0.4115, 0.3909]], "relaxed_in": "r²SCAN", "starting_structure": "a calculated one from the Materials Project"}, "values": {"filled_shells": {"Bi 6s": {"electrons_per_atom": 1.8, "centre_eV": -8.41, "lower_mark_eV": -10.3, "upper_mark_eV": -1.0}, "Bi 6p": {"electrons_per_atom": 1.1, "centre_eV": -4.94, "lower_mark_eV": -6.5, "upper_mark_eV": -2.6}, "W 5d": {"electrons_per_atom": 3.1, "centre_eV": -5.04, "lower_mark_eV": -6.4, "upper_mark_eV": -3.1}, "O 2p": {"electrons_per_atom": 4.9, "centre_eV": -3.42, "lower_mark_eV": -6.0, "upper_mark_eV": -1.6}}, "shares_within_0.3_eV_of_the_valence_band_top_percent": {"O 2p": 75, "Bi 6s": 18, "W 5d": 2, "Bi 6p": 1, "the rest": 3}, "shares_within_0.3_eV_of_the_conduction_band_bottom_percent": {"W 5d": 61, "O 2p": 19, "Bi 6p": 15, "the rest": 6}, "shares_of_the_highest_filled_state_percent": {"O 2p": 77, "Bi 6s": 19, "W 5d": 1, "the rest": 3}, "shares_of_the_lowest_empty_state_percent": {"W 5d": 60, "O 2p": 18, "Bi 6p": 17, "the rest": 5}}, "ground_state": {"method": "r²SCAN", "program": "our DFT code", "energy_above_hull_meV_per_atom": 0, "magnetic_order": "none"}, "notes_on_the_results": {"notes": ["The remaining notes are on the crystal's structure and ground state.", "Without spin–orbit coupling, a wide gap in r²SCAN of an oxide of Bi is typically within about 10% of the measured edge of absorption."]}, "run_times": {"this_property": ["Our DFT code, r²SCAN single point with density of states (24 atoms, 60 k-points, 594-point k-mesh for the density of states): 66 s on 16 vCPUs (Intel Xeon)."]}}